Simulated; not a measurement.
{"formula": "Cs2Fe(SO4)2·6H2O", "space_group": "P2_1/c", "property": "relaxed structure and formation energy", "method": {"name": "r²SCAN+U (U = 2.5 eV on Fe)", "program": "dft", "known_error": "On oxides and halides with a U in our tests, it missed measured formation enthalpies by 0.03 eV per atom and volumes by 1% on average. Its competing phases and elements may have used one too. Put on one zero, their energies agreed within 0.13 meV per atom in nine of ten, but about one magnetic run in fifty ended in another state."}, "notes": ["The hull is built from a list of measured and predicted phases of these elements, in the same method. Most of those were relaxed by a learned potential and then loosely by DFT, which in a few left the potential's cell as it was.", "The energies of the metals with a U, and of O₂, F₂ and Cl₂, each have a shift that is fitted to measured formation enthalpies.", "The formation energy leaves out zero-point energy, which matters with so much hydrogen.", "A label such as H1 counts that element's sites, in the structure's order.", "The formation energy is relative to bcc Cs, Fe's fitted energy, H₂ molecules, orthorhombic S₈ and O₂'s fitted energy.", "Our list of phases has no other structure of this formula, so none was compared.", "In our tests on oxides, the gap in r²SCAN with a U missed measured ones by 0.5 eV on average, and was about as often too wide as too narrow.", "r²SCAN+U can choose the wrong magnetic order, or give one to a crystal that really has none."], "caution": "Some of these results are doubtful; see the notes after them.", "values": {"formation_energy_eV_per_atom": -1.45, "energy_above_hull_meV_per_atom": 0, "band_gap_eV": 3.66, "gap_is_direct": true, "least_direct_gap_eV": 3.66, "density_g_per_cm3": 2.82, "volume_Å3_per_atom": 11.83, "magnetic_order": "ferromagnetic", "kind_of_order_is_decided_in_this_method": false, "net_moment_μB_per_formula_unit": 4.0, "dimensions_of_bonding": 3, "is_polar": false, "nearest_neighbours_Å": {"H–O": 0.98, "S–O": 1.48, "Fe–O": 2.08, "Cs–O": 3.06}, "neighbours": {"Cs": "10 O at 3.06 to 3.71 Å [1 more O at 3.91 Å]", "Fe": "6 O (2 at 2.08, 2 at 2.16 and 2 at 2.19 Å) [FeO₆ octahedron, angles 87 to 93°]", "H1, H3 and H4": "1 O at 0.98 Å, facing 1 O at 1.75 to 1.81 Å (O–H···O 168 to 175°)", "H2, H5 and H6": "1 O at 0.98 to 0.99 Å, facing 1 O at 1.68 to 1.74 Å (O–H···O 170 to 175°)", "S": "4 O (2 at 1.48 and 2 at 1.49 Å)", "O1 and O3": "2 H at 0.98 Å (106 to 109° apart), 1 Fe at 2.16 to 2.19 Å and 1 Cs at 3.30 to 3.34 Å", "O2 and O7": "1 S at 1.49 Å and 1 Cs at 3.06 to 3.11 Å", "O4": "1 S at 1.48 Å and 3 Cs (1 at 3.25, 1 at 3.33 and 1 at 3.51 Å)", "O5": "2 H at 0.98 and 0.99 Å (104° apart), 1 Fe at 2.08 Å and 1 Cs at 3.71 Å", "O6": "1 S at 1.48 Å and 2 Cs at 3.12 and 3.14 Å"}, "shortest_distances_of_other_pairs_Å": {"Cs–S": 3.74}, "lowest_mixture_of_other_formulas": [{"formula": "FeSO4·7H2O", "space_group": "P2_1/c", "share_of_atoms": 0.726, "formation_energy_eV_per_atom": -1.225}, {"formula": "Cs2SO4", "space_group": "Pnma", "share_of_atoms": 0.226, "formation_energy_eV_per_atom": -2.128, "structure_is_from": "the Materials Project"}, {"formula": "FeSO4·H2O", "space_group": "C2/c", "share_of_atoms": 0.048, "formation_energy_eV_per_atom": -1.484}], "energy_above_that_mixture_meV_per_atom": -8}, "measured": ["Measured at an unlisted temperature: a = 6.381 Å, b = 12.886 Å, c = 9.357 Å and β = 106.94° (Zeitschrift für Kristallographie - New Crystal Structures 218, 409, 2003; COD 8100508). The relaxed volume is 0.3% smaller. In the measured cell, the relaxed fractional coordinates put every atom but H within 0.08 Å of its measured place, and every H within 0.29 Å. A measured place of H is often rough, above all where it was found with X-rays, which hardly see H and put it too near the atom that it is bonded to.", "Measured: density 2.79 g/cm³ (monoclinic, 293 K).", "Measured: density 2.79 g/cm³.", "Measured: density 2.791 g/cm³ (293 K).", "Measured: volume 11.87 Å³/atom (293 K, diffraction)."], "structure": {"cell": {"a": 6.387, "b": 12.847, "c": 9.329, "beta": 106.61}, "sites": [["Cs", "4e", 0.3546, 0.1443, 0.63], ["Fe", "2a", 0, 0, 0], ["H", "4e", 0.019, 0.6843, 0.6558], ["H", "4e", 0.0779, 0.5979, 0.7795], ["H", "4e", 0.0956, 0.1306, 0.2401], ["H", "4e", 0.3238, 0.1024, 0.2122], ["H", "4e", 0.3113, 0.6418, 0.524], ["H", "4e", 0.3325, 0.5647, 0.4006], ["S", "4e", 0.2581, 0.6453, 0.1041], ["O", "4e", 0.0029, 0.1103, 0.8256], ["O", "4e", 0.0566, 0.6818, 0.1385], ["O", "4e", 0.1685, 0.1164, 0.1632], ["O", "4e", 0.2018, 0.579, 0.9692], ["O", "4e", 0.2944, 0.5678, 0.4953], ["O", "4e", 0.3882, 0.7362, 0.0823], ["O", "4e", 0.3931, 0.5831, 0.2325]], "relaxed_in": "r²SCAN+U (U = 2.5 eV on Fe)", "before_relaxation": {"source": "a measured one from the Crystallography Open Database", "space_group": "P2_1/c", "cell": {"a": 6.381, "b": 12.886, "c": 9.357, "beta": 106.94}, "sites": [["Cs", "4e", 0.3555, 0.1442, 0.6289], ["Fe", "2a", 0, 0, 0], ["H", "4e", 0.017, 0.667, 0.656], ["H", "4e", 0.055, 0.601, 0.752], ["H", "4e", 0.106, 0.125, 0.223], ["H", "4e", 0.285, 0.101, 0.206], ["H", "4e", 0.315, 0.631, 0.522], ["H", "4e", 0.329, 0.563, 0.43], ["S", "4e", 0.2589, 0.6457, 0.1032], ["O", "4e", 0.0075, 0.1099, 0.8283], ["O", "4e", 0.0594, 0.6822, 0.138], ["O", "4e", 0.1646, 0.1109, 0.1647], ["O", "4e", 0.1999, 0.5815, 0.9684], ["O", "4e", 0.2971, 0.5675, 0.4965], ["O", "4e", 0.3903, 0.7353, 0.0831], ["O", "4e", 0.3927, 0.5829, 0.2291]]}}, "notes_on_the_results": {"notes": ["DFT reaches this structure both by itself and after a learned potential has taken the relaxation's first steps. No distortion of lower symmetry was looked for, except any that an order of spins or orbitals brings, so the crystal may be unstable against one.", "The lowest orders that were compared lie within 1 meV per magnetic atom of each other, so in this method the crystal would order only below about 10 K, if at all, unless other pairs of spins couple more strongly.", "The relaxed crystal is itself among the listed phases, one from the Materials Project, and the Materials Project or the COD lists a sample in its space group.", "The magnetic order is undecided, since the lowest states are too close to rank with confidence.", "Occupations of the d shells' natural orbitals, out of 1 for each spin, with U = 2.5 eV on Fe: Fe, majority 1.00 × 4, 0.99 and minority 0.99, 0.11, 0.07, 0.02 × 2.", "The electrons with a U may settle in several states, and this is the lowest that a search found in this cell.", "The band gap is direct, at Γ. Both edges of the gap belong to the minority spin."]}, "run_times": {"relaxation_and_ground_state": ["The learned potential PET-OMat, first guess at the structure, which DFT may not use (62 atoms): 16 s on 4 vCPUs (Intel Xeon).", "r²SCAN+U single point, 18 runs: from 11 s (62 atoms, 12 k-points, light settings) to 2.8 min (62 atoms, 63 k-points, spin-polarised) on 16 vCPUs (AMD EPYC), summing to 15 min.", "r²SCAN+U search for the lowest filling of the orbitals, 3 runs (62 atoms, 6 k-points, spin-polarised, light settings): 58 s to 3.0 min each on 16 vCPUs (AMD EPYC), summing to 6.5 min.", "r²SCAN+U relaxation, 2 runs (62 atoms, 12 k-points, spin-polarised): 71 s (7 steps) and 73 s (6 steps) on 16 vCPUs (AMD EPYC).", "r²SCAN+U single point with band energies, 2 runs (62 atoms, 63 k-points, spin-polarised): 80 s (bands at 6 k-points) and 2.1 min (bands at 69 k-points) on 16 vCPUs (AMD EPYC).", "Together these used 7.4 vCPU-hours."]}}